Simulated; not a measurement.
{"formula": "AgVWO6", "space_group": "P-31c", "property": "electric field gradients and quadrupole couplings", "method": {"name": "r²SCAN", "program": "dft", "known_error": "In our tests on 74 crystals, 83 quadrupole couplings of various elements lay typically 10% from the measured ones, and within 25% four times in five, though small ones can be far off."}, "notes": ["The gradients are for atoms at rest. Vzz is the tensor's principal value of largest size. A coupling is the size of eQVzz/h, for the isotope's tabulated quadrupole moment Q (Stone, IAEA, INDC(NDS)-0833, 2021).", "Spin–orbit coupling is left out, which can move the gradients at and beside W. In our tests it moved some heavy elements' by next to nothing, and Bi's in Bi₂Se₃ by over half.", "We haven't compared a gradient at W with measurement, so the known error doesn't cover it.", "The remaining notes are on the crystal's structure and ground state.", "r²SCAN puts Cu's and Ag's filled d levels too high, so such a compound's gap is typically 0.8 to 1.5 eV too narrow, and can close."], "values": {"sites": {"Ag": {"Vzz_1e21_V_per_m2": 0.87, "asymmetry": 0.0}, "V": {"Vzz_1e21_V_per_m2": -0.67, "asymmetry": 0.0, "Vzz_axis": "along c", "isotope": "51V", "quadrupole_coupling_size_MHz": 0.846, "highest_NQR_line_MHz": 0.181}, "W": {"Vzz_1e21_V_per_m2": 2.7, "asymmetry": 0.0}, "O": {"Vzz_1e21_V_per_m2": 2.66, "asymmetry": 0.6, "isotope": "17O", "quadrupole_coupling_size_MHz": 1.65, "highest_NQR_line_MHz": 0.465}}}, "structure": {"cell": {"a": 5.041, "c": 9.904}, "sites": [["Ag", "2b", 0, 0, 0], ["V", "2c", "1/3", "2/3", 0.25], ["W", "2d", "2/3", "1/3", 0.25], ["O", "12i", 0.0057, 0.3834, 0.1431]], "relaxed_in": "r²SCAN", "starting_structure": "a calculated one from the Alexandria database"}, "ground_state": {"method": "r²SCAN", "program": "dft", "energy_above_hull_meV_per_atom": 94, "magnetic_order": "none"}, "notes_on_the_results": {"notes": ["By Löwdin's projections, V's d orbitals hold 3.15 electrons, and dxy + dx²−y² − (dxz + dyz)/2 − dz² is +0.07, with z along the axis of Vzz. These counts move charge from anions to cations, so they compare only between sites with like neighbours, and to about 0.03 electron. A positive imbalance makes Vzz more positive, but uneven p orbitals, which aren't counted, often outweigh it."]}, "run_times": {"this_property": ["r²SCAN single point with electric field gradients (18 atoms, 256 k-points): 13 s on 4 vCPUs (AMD EPYC).", "r²SCAN single point (18 atoms, 256 k-points): 21 s on 4 vCPUs (AMD EPYC).", "Together these used 2.3 vCPU-minutes."]}}